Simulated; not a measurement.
{"formula": "Rb4ZrS4", "space_group": "P4_2/nmc", "property": "Bader charges", "method": {"name": "r²SCAN+rVV10, with Bader's analysis of the density", "program": "our DFT code", "known_error": "In our tests on over 100 crystals, our DFT code's and VASP's mean charges of an element differed by 0.01 e in the median, and by about 0.3 e at most, in perchlorates, where our DFT code's match a calculation with all the electrons."}, "notes": ["A Bader charge is not an oxidation state: in a salt it's usually smaller, and in an alloy it also counts how the atoms share the space.", "Our own script averages the atoms' charges, and gives any maximum of the density on a bond between two like atoms of a non-metal or metalloid to those atoms.", "The remaining notes are on the crystal's structure and ground state.", "The gap in r²SCAN+rVV10 is typically 20 to 30% too narrow, by our tests."], "caution": "The crystal's structure or ground state is in some doubt; see the notes after the results.", "structure": {"origin_choice": 2, "cell": {"a": 9.148, "c": 7.335}, "sites": [["Rb", "8g", 0.25, 0.029, 0.6136], ["Zr", "2a", 0.75, 0.25, 0.75], ["S", "8g", 0.25, 0.5357, 0.0591]], "relaxed_in": "r²SCAN+rVV10", "starting_structure": "a calculated one from the Alexandria database"}, "values": {"mean_charges_e": {"Rb": 0.81, "Zr": 2.03, "S": -1.32}, "mean_basin_volumes_Å3": {"Rb": 30.3, "Zr": 14.5, "S": 42.2}}, "ground_state": {"method": "r²SCAN+rVV10", "program": "our DFT code", "energy_above_hull_meV_per_atom": 9, "magnetic_order": "none"}, "notes_on_the_results": {"notes": ["The remaining notes are on the crystal's structure and ground state.", "The crystal lies 9 meV per atom above another structure of this formula, one built by analogy with a form of Rb₄SnS₄, in space group P-43n."]}, "run_times": {"this_property": ["Our DFT code, r²SCAN+rVV10 single point with Bader charges (18 atoms, 72 k-points): 43 s on 4 vCPUs (Intel Xeon)."]}}